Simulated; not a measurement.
{"formula": "WCr8", "space_group": "I4/mmm", "property": "magnetic moments under pressure", "method": {"name": "r²SCAN, from cells of slightly less and more volume with the shape and atoms relaxed, at 0 K", "program": "dft", "known_error": "In our tests of r²SCAN on three strongly magnetic metals, the net moment's fall with pressure was within 12% of the measured one in two of them, but three times too small in YFe₂, and in 29 crystals whose d ln m/d ln V was 1 or more, another meta-GGA found no magnetic order in half, and typically differed by a factor of two in the rest."}, "notes": ["r²SCAN can give V, Cr or Mn moments that are too large, or that the real metal lacks, and may then make it far too soft. In one test, on ten metals in which a third or more of the atoms were of those elements and had at least 1 μB, three bulk moduli were 24 to 43% below the measured ones, and the rest within 18%.", "The values leave out spin–orbit coupling.", "The remaining notes are on the crystal's structure and ground state.", "r²SCAN puts the magnetic metals Cr, Fe and Co too low in energy beside many of their compounds, so one that has been made can seem unstable, most of all where that element is among its competing phases.", "The magnetic orders were compared without spin–orbit coupling, which is strong on W, and can change which is lowest.", "r²SCAN can give a metal moments that are too large, or that the real one lacks, and can choose the wrong order."], "structure": {"cell": {"a": 8.924, "c": 2.982}, "sites": [["W", "2a", 0, 0, 0], ["Cr", "8h", 0.3325, 0.3325, 0], ["Cr", "8i", 0.3351, 0, 0]], "relaxed_in": "r²SCAN", "starting_structure": "a calculated one from the Alexandria database"}, "values": {"log_moment_slope_with_log_volume": 2.02, "hydrostatic_bulk_modulus_GPa": 123}, "ground_state": {"method": "r²SCAN", "program": "dft", "energy_above_hull_meV_per_atom": 74, "magnetic_order": "antiferromagnetic"}, "notes_on_the_results": {"notes": ["With 2% less and more volume (steps of 0.02 in ln V), and the shape and atoms relaxed, in the same magnetic order, the pressure changes by +2.57 and −2.35 GPa, which is a bulk modulus of 123 GPa. Each 1% of volume changes a by 0.33% and c by 0.34%.", "The integral of the spin density's size, which is 2.35 μB per atom, changes by −4.12% when squeezed and by +3.95% when stretched, so d ln m/d ln V is 2.02."]}, "run_times": {"this_property": ["r²SCAN relaxation in a fixed cell, 5 runs (18 atoms, 352 k-points, spin-polarised): from 14 s (1 step) to 1.7 min (3 steps) on 16 vCPUs (Intel Xeon), summing to 3.9 min."]}}